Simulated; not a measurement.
{"formula": "Rb4NiAs2", "space_group": "R-3m", "property": "magnetic ground state among collinear orders", "method": {"name": "r²SCAN+rVV10", "program": "dft", "known_error": "On insulators without a U in our tests, it told rightly whether a magnet has a net moment or is an antiferromagnet in 124 of 135, missed measured ordered moments by 0.4 μB on average, and gave an order to 9 of 22 that really have none. Its competing phases and elements may have used any of our builds. Put on one zero, their energies agreed within 0.13 meV per atom in nine of ten, but about one magnetic run in fifty ended in another state."}, "notes": ["The moments are spins alone, and a site's is that within a sphere whose radius is about 0.4 of its atom's shortest bond.", "Without a U, the gap in r²SCAN+rVV10 of a compound with moments on an open d shell can be several times too narrow."], "caution": "Some of these results are doubtful; see the notes after them.", "values": {"magnetic_order": "antiferromagnetic", "kind_of_order_is_decided_in_this_method": true, "net_moment_μB_per_formula_unit": 0.0, "site_moments_μB": {"Ni": [1.07, -1.07], "As": [0.11, -0.11]}, "list_of_orders": [{"order": "the ground state's order (spins opposed in 2/3 of the Ni–Ni pairs at 5.83 Å and 2/3 at 9.71 Å)", "energy_meV_per_magnetic_atom": -16.7}, {"order": "spins opposed in 2/3 of the Ni–Ni pairs at 5.83 Å and 1/3 at 9.71 Å", "energy_meV_per_magnetic_atom": -16.7}, {"order": "spins opposed in none of the Ni–Ni pairs at 5.83 Å and all at 9.71 Å", "energy_meV_per_magnetic_atom": -0.7}, {"order": "parallel spins", "energy_meV_per_magnetic_atom": 0}]}, "structure": {"cell": {"a": 5.832, "c": 27.352}, "sites": [["Rb", "6c", 0, 0, 0.2094], ["Rb", "6c", 0, 0, 0.3699], ["Ni", "3a", 0, 0, 0], ["As", "6c", 0, 0, 0.0809]], "relaxed_in": "r²SCAN+rVV10", "starting_structure": "a calculated one from the Alexandria database"}, "ground_state": {"method": "r²SCAN+rVV10", "program": "dft", "energy_above_hull_meV_per_atom": 21}, "notes_on_the_results": {"notes": ["By their coarse meshes of k-points, the list's energies can be several meV off.", "Spins are opposed in 2/3 of the Ni–Ni pairs at 5.83 Å. The spins form alternating (012) layers, 4.7 Å apart.", "This is the lowest state found from five collinear starts. The list's distances and energies, per Ni, are from rougher runs with fewer k-points, on the structure relaxed from parallel spins. With the two compared states relaxed and with the full k-points, this state lies 16.9 meV per Ni below parallel spins. The list leaves out the state without moments, which lies at +489.", "By our own fit to the orders' energies, the Ni–Ni pairs at 5.83 Å favour opposed spins, yet this order has 1/3 of them parallel. So a non-collinear order, which this search leaves out, is likely to be lower."]}}